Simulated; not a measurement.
{"formula": "Na2Li2NpO4", "space_group": "C2/m", "property": "magnetic ground state among collinear orders", "method": {"name": "r²SCAN", "program": "dft", "known_error": "On compounds of Ce, Yb and the actinides in our tests, it told rightly whether a magnet has a net moment or is an antiferromagnet in 29 of 41, and gave moments to 30 of 43 that have no magnetic order."}, "notes": ["The moments are spins alone, and a site's is that within a sphere whose radius is about 0.4 of its atom's shortest bond.", "The values with spin–orbit coupling rest on a further run, with no atom moved and the spins started along c. All the others leave it out. A small change in an actinide's spin doesn't show that the coupling matters little.", "A partly filled 5f shell has several states in r²SCAN, and a calculation can end in one that is up to 0.1 eV per atom above the lowest, with another gap and another ranking of the magnetic orders.", "The moments on neptunium are the spins alone, without the orbital moment, which opposes the spin and is usually as large or larger. The real moments on neptunium, and their order, may be quite different, or they may vanish.", "The fillings of the 5f orbitals in these states weren't compared, so some of the difference between them may not be a coupling of the spins.", "r²SCAN puts the filled 5f levels of neptunium too high and the empty ones too low, so the real gap may be much wider than r²SCAN's, as it was by 1.5 to 2 eV in our tests of three dioxides.", "With spin–orbit coupling a gap in r²SCAN is usually too narrow, so it needn't be nearer the real one than the gap without."], "caution": "Some of these results are doubtful; see the notes after them.", "values": {"magnetic_order": "antiferromagnetic", "kind_of_order_is_decided_in_this_method": true, "net_moment_μB_per_formula_unit": 0.0, "site_moments_μB": {"Np": [2.52, -2.52]}, "with_spin_orbit": {"sizes_of_spin_moments_μB": {"Np": 2.38}}, "without_it_on_the_same_k_points": {"sizes_of_spin_moments_μB": {"Np": 2.52}}, "list_of_orders": [{"order": "the ground state's order (spins opposed in all of the Np–Np pairs at 3.41 Å, half at 5.82 Å and half at 6.57 Å)", "energy_meV_per_magnetic_atom": -103}, {"order": "parallel spins", "energy_meV_per_magnetic_atom": 0}, {"order": "spins opposed in none of the Np–Np pairs at 3.41 Å, all at 5.82 Å and none at 6.57 Å", "energy_meV_per_magnetic_atom": 0.1}, {"order": "spins opposed in none of the Np–Np pairs at 3.41 Å, none at 5.82 Å and all at 6.57 Å", "energy_meV_per_magnetic_atom": 36}]}, "structure": {"cell": {"a": 11.115, "b": 3.409, "c": 7.976, "beta": 127.66}, "sites": [["Na", "4i", 0.1731, 0, 0.7787], ["Li", "4i", 0.3431, 0, 0.6129], ["Np", "2a", 0, 0, 0], ["O", "4i", 0.2205, 0, 0.313], ["O", "4i", 0.4356, 0, 0.124]], "relaxed_in": "r²SCAN", "starting_structure": "a calculated one from the Alexandria database"}, "ground_state": {"method": "r²SCAN", "program": "dft", "energy_above_hull_meV_per_atom": 20}, "notes_on_the_results": {"notes": ["By their coarse meshes of k-points, the list's energies can be several meV off.", "Spins are opposed in all of the Np–Np pairs at 3.41 Å. The spins form alternating (1 1 −1) layers, 3.1 Å apart.", "This is the lowest state found from eight collinear starts. The list's distances and energies, per Np, are from rougher runs with fewer k-points, on the structure relaxed from parallel spins. With the two compared states relaxed and with the full k-points, this state lies 103 meV per Np below parallel spins. The list leaves out further states, from +37 up."]}}